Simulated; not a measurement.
{"step": "MoHCp2* → MoH(Cp)* + (Cp)*", "abbreviations": {"Cp": "cyclopentadienyl, C5H5"}, "face": "hexagonal MoSi₂(10-11)", "about": "Part of a network of reactions for the thermal atomic layer deposition of MoSi2 on itself. The slab was cut from the crystal at rev-vdW-DF2's lattice (a = 4.612, c = 6.600 Å), and is 6.8 Å thick, with its lowest 45% of atoms held and Si outermost. In rev-vdW-DF2 it had the lowest surface energy, by only 0.7%, of 24 endings of 6 low-index faces that aren't polar, each in its smallest cell, at chemical potentials midway between those of the film's equilibria with its two neighbouring solids. In rev-vdW-DF2's tests of this slab with Cl, CO and an adatom, a finer k-mesh than the energies' moved an energy of adsorption by up to 0.02 eV (1.5%), a wider cell (where the site was the same) by 0.02 eV (1.3%), and more held layers by 0.03 eV (2.0%), where the percentages are of those energies' mean size. The solid MoSi2 of a cycle's reactions is the usual form, against which this one's static energy is +0.028 eV an atom in rev-vdW-DF2. The film is taken to be this form of the crystal, though it may grow in another, or be amorphous.", "method": "Plane-wave PAW DFT in our DFT code. rev-vdW-DF2 made the structures and vibrations, from starts that learned potentials proposed, and r²SCAN+rVV10, optB88-vdW and RPBE are single points on those structures. optB88-vdW is close kin to rev-vdW-DF2, so their agreement shows little, and RPBE has no dispersion, so it binds large fragments too weakly. A star marks what is adsorbed. Each fragment is alone in its cell on a clean face, where a film that grows is crowded and rough. Energies are electronic, with no zero-point energy unless they say so. The slab is Mo30Si70, with its lowest 45 atoms held, in a cell of 1.78 nm² by 25 Å, with a dipole correction. Its k-mesh is 2×2 shifted for structures and 2×2 shifted for energies, which are extrapolated from a Gaussian smearing of 0.2 eV. Each energy had a search for lower electronic states. rev-vdW-DF2's also tested for a magnet, and the other methods have spin only where it found one. Wavenumbers are with the slab held still, so by the reduced mass the stretch of a bond to one of its atoms is too low, by up to about half where that atom is much the lighter. Reactants and products are each at their lowest found, and apart, from runs that aren't among those timed here. Atoms count as bonded within 1.22 times the sum of their covalent radii plus 0.1 Å, and hollows of different stacking aren't told apart.", "search": "The learned potential PET-MAD began 32 scans, and refined the lowest, which it also tried at 24 other places. Another learned potential climbed from 32 copies of the lowest tops. DFT tried 3 of the lowest paths, and a lower one may exist. Moves between sites and conformers are taken to be faster than the step. One calculator jumped between all these structures, which is the likely cause of any warning on its trajectory's energy.", "known_errors": ["Against 15 barriers of small molecules on Ru, Rh, Ir and NiAl, derived from measurements (three are those of functionals that match molecular beams, one of them RPBE), the mean absolute error was 0.41 eV (46% of the mean size) in rev-vdW-DF2, 0.50 (55%) in r²SCAN+rVV10, 0.35 (39%) in optB88-vdW and 0.16 (18%) in RPBE. On average rev-vdW-DF2 put the 7 from the gas 0.56 eV (77%) too low, the 5 splittings on the surface 0.29 eV (31%) too low and the 3 recombinations 0.28 eV (22%) too high. In rev-vdW-DF2, 29 differences between them of over 0.2 eV (0.87 on average) were 58% off, and 86% had the right sign. So rev-vdW-DF2 missed our pass mark (0.2 eV and 25%, with differences under 50% off and 85% right in sign). RPBE met it. Trends between faces are barely tested. No measured case had a halogen, a precursor or a large ligand, or was on Mo or a silicide.", "In all 26 whole reactions that were checked against tabulated enthalpies (of metal halides, carbonyls and RuO₄), all four methods put the way from the gaseous precursor to the film too far uphill, by a mean 1.6 to 1.9 eV a molecule (47% to 57% of the mean size). Their spread doesn't show this error, and how it's shared among the steps is unknown.", "A random 162 steps were searched again on PET-MAD alone, about three times as hard and from another seed. In rev-vdW-DF2 its top was over 0.1 eV lower (about 14% of a typical barrier) in 24, and that much higher in 11. Only 10 of the lower ones were converged saddles that lead to the products, and those were at most 0.5 eV lower.", "As a test of the program alone, VASP made r²SCAN+rVV10 single points on the same structures for 1099 steps of smaller fragments without spin. Its barriers differed from our DFT code's by a mean 0.004 eV (0.6% of their mean size), and by at most 0.03."], "outcome": "In DFT a rough band between a minimum of the reactants and one of the products showed no saddle above both, so the top is the highest minimum on it.", "top_above_the_reactants_eV": {"rev-vdW-DF2": 0.19, "r²SCAN+rVV10": 0.18, "optB88-vdW": 0.11, "RPBE": 0.08, "range": "0.11 eV, 79% of their mean size (0.08 eV without RPBE)"}, "reaction_energy_eV": {"rev-vdW-DF2": -0.69, "r²SCAN+rVV10": -0.64, "optB88-vdW": -0.76, "RPBE": -1.3, "range": "0.66 eV, 78% of their mean size (0.12 eV without RPBE)", "signs": "agree"}, "rates": {"about": "By transition-state theory, at kT/h over the highest in free energy of the top and the two sides, with no tunnelling, diffusion or count of equivalent paths. Where two fragments meet, a constant is per site, and is to be multiplied by both coverages. The adsorbate's atoms vibrate harmonically on a rigid slab, with imaginary modes and those under 50 cm⁻¹ raised to that, which understates the entropy of what is loosely bound.", "°C": [200, 300, 400], "forward": {"rev-vdW-DF2_zero_point_change_to_the_top_eV": -0.02, "rev-vdW-DF2_prefactor_over_the_top_at_300_°C_per_s": "1.5e+14", "log10_rate_constant_per_s": {"rev-vdW-DF2": [12.2, 12.7, 13.0], "r²SCAN+rVV10": [12.3, 12.7, 13.1], "optB88-vdW": [13.0, 13.1, 13.1], "RPBE": [13.0, 13.1, 13.1], "range": [0.8, 0.4, 0.1], "range_without_RPBE": [0.8, 0.4, 0.1]}}, "backward": {"rev-vdW-DF2_zero_point_change_to_the_top_eV": 0.0, "rev-vdW-DF2_prefactor_over_the_top_at_300_°C_per_s": "3.2e+12", "log10_rate_constant_per_s": {"rev-vdW-DF2": [3.0, 4.7, 5.9], "r²SCAN+rVV10": [3.6, 5.2, 6.4], "optB88-vdW": [3.1, 4.5, 5.6], "RPBE": [-2.7, -0.2, 1.5], "range": [6.3, 5.4, 4.9], "range_without_RPBE": [0.6, 0.7, 0.8]}}}, "in_rev-vdW-DF2": {"apart": {"MoHCp2*": "Mo to 1 Mo and 4 Si; C to 1 Mo; C to 1 Mo and 1 Si; C to 1 Si; H to 1 Si", "MoH(Cp)*": "Mo to 1 Mo and 4 Si", "(Cp)*": "C to 1 Si (×2)"}, "along_the_path": {"before": {"eV_against_the_top_on_the_structures_mesh": -0.18, "parting_Mo1–C8_Å": 2.51, "bonded": "Mo to 1 Mo and 4 Si; C to 1 Mo; C to 1 Mo and 1 Si; C to 1 Si; H to 1 Si"}, "top": {"eV_against_the_top_on_the_structures_mesh": 0.0, "parting_Mo1–C8_Å": 3.1, "bonded": "Mo to 1 Mo and 4 Si; C to 1 Mo; C to 1 Si; H to 1 Si"}, "after": {"eV_against_the_top_on_the_structures_mesh": 0.0, "parting_Mo1–C8_Å": 3.1, "bonded": "Mo to 1 Mo and 4 Si; C to 1 Mo; C to 1 Si; H to 1 Si"}}, "at_the_top": {"bonds_to_the_slab_Å": {"Mo1–Si(s)": [2.56, 2.58, 2.59, 2.77], "Mo1–Mo(s)": [3.16], "C2–Mo(s)": [2.47], "C10–Si(s)": [1.93], "H22–Si(s)": [1.66]}, "own_bonds_Å": {"C2–C4": 1.42, "C4–C6": 1.45, "C6–C8": 1.37, "C2–C10": 1.51, "C8–C10": 1.48, "Mo1–C12": 2.32, "Mo1–C14": 2.35, "C12–C14": 1.43, "Mo1–C16": 2.36, "C14–C16": 1.44, "Mo1–C18": 2.37, "C16–C18": 1.42, "Mo1–C20": 2.32, "C12–C20": 1.43, "C18–C20": 1.43, "Mo1–H22": 1.81}, "bader_charge_e": -0.82, "bader_charges_e": {"Mo1": 0.74, "C2": -0.18, "C4": -0.12, "C6": -0.04, "C8": -0.07, "C10": -0.57, "C12": -0.14, "C14": -0.14, "C16": -0.13, "C18": -0.11, "C20": -0.14}, "work_function_eV": {"clean": 5.08, "with_it": 4.12}, "d_band_centre_of_the_bonded_atoms_when_clean_eV": -0.18, "largest_move_of_a_slab_atom_Å": 0.88, "wavenumbers_cm-1": "82i 67 88 103 110 147 154 168 177 198 257 292 325 326 343 408 543 575 581 627 726 729 761 800 802 805 814 820 836 852 892 894 900 941 959 983 986 1009 1030 1047 1054 1061 1090 1105 1188 1245 1251 1314 1334 1344 1345 1354 1358 1405 1416 1469 2915 3084 3099 3118 3123 3127 3133 3139 3151 3154", "structure_Å": "Mo1 0.00 0.00 1.13; C2 3.24 3.27 1.05; H3 4.05 3.98 0.91; C4 1.98 3.66 1.56; H5 1.67 4.70 1.70; C6 1.46 2.60 2.39; H7 0.53 2.68 2.95; C8 2.35 1.56 2.41; H9 2.31 0.67 3.04; C10 3.55 1.91 1.61; H11 4.47 1.93 2.24; C12 0.41 -1.22 3.06; H13 1.40 -1.56 3.34; C14 -0.54 -1.96 2.30; H15 -0.41 -2.98 1.94; C16 -1.74 -1.18 2.20; H17 -2.65 -1.47 1.68; C18 -1.54 0.03 2.93; H19 -2.26 0.83 3.04; C20 -0.21 0.01 3.44; H21 0.23 0.79 4.06; H22 -0.51 1.74 1.19; Mo(s) -1.42 0.02 -1.69; Si(s) 0.86 1.21 -0.98; Si(s) 0.08 -1.92 -0.57; Si(s) 2.24 -0.78 0.09; Si(s) -1.61 1.92 -0.04; Mo(s) 2.10 3.43 -1.14; Si(s) 4.04 0.70 0.19"}}, "notes": ["Whatever has over nine atoms other than H is in a wider cell than the rest. Each energy is taken against its own cell's clean slab.", "Another path has a saddle in rev-vdW-DF2, at +0.18 eV from this top."], "doubts": ["Some of these results are doubtful; see the notes after them."], "notes_on_the_results": {"doubts": ["MoHCp2* moves an atom of the slab by 0.9 Å, so it doesn't simply lie on the face as that was cut.", "The top has an imaginary mode, of 82i cm⁻¹, so a lower structure may lie near.", "The top moves an atom of the slab by 0.88 Å, so it doesn't simply lie on the face as that was cut."]}, "run_times": ["a search for a fragment's poses with the learned potential PET-MAD (122 atoms): 2,002 s on 16 vCPUs (Intel Xeon).", "a search for a step's saddles with the learned potential PET-MAD (122 atoms): 2,341 s on 16 vCPUs (AMD EPYC).", "rev-vdW-DF2 search for a saddle and its ends in our DFT code, with the learned potential PET-MAD choosing the steps, 2 runs (122 atoms): 1,688 to 1,826 s each on 16 vCPUs (AMD EPYC, Intel Xeon).", "rev-vdW-DF2 relaxation of a slab in our DFT code (100 atoms): 159 s on 16 vCPUs (Intel Xeon).", "rev-vdW-DF2 single point on a slab in our DFT code, with a search for lower electronic states, 3 runs (100 to 122 atoms): 22 to 249 s each on 16 vCPUs (AMD EPYC).", "r²SCAN+rVV10 single point on a slab in our DFT code, with a search for lower electronic states, 2 runs (100 to 122 atoms): 117 to 339 s each on 16 vCPUs (AMD EPYC, Intel Xeon).", "optB88-vdW single point on a slab in our DFT code, with a search for lower electronic states, 2 runs (100 to 122 atoms): 34 to 54 s each on 16 vCPUs (AMD EPYC).", "RPBE single point on a slab in our DFT code, with a search for lower electronic states, 2 runs (100 to 122 atoms): 27 to 62 s each on 16 vCPUs (AMD EPYC, Intel Xeon).", "searches for saddles and their ends with a learned potential, and not DFT (122 atoms): 30 s on one shared H100.", "rev-vdW-DF2 force constants of an adsorbate by finite differences in our DFT code, 4 runs (122 atoms): 514 to 2,221 s each on 16 vCPUs (AMD EPYC, Intel Xeon)."]}